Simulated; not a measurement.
{"formula": "GdFeO3", "space_group": "Pnma", "property": "how the gap and the moments change with volume and pressure", "method": {"name": "a calculation under pressure, starting from the crystal as relaxed in revPBE+D3", "program": "our DFT code", "run_in": "revPBE+D3", "as_run": ["Our DFT code calculated the response to pressure, in revPBE+D3."], "in_general": "The crystal is held at 2% less and more volume, or 1% if its gap is narrow, with its shape and atoms relaxed, in the ground state's own method and magnetic order. The gap is that method's own, and not a hybrid's. No slope counts where the two sides differ widely, as when another band edge or spin state takes over. Our DFT code or VASP gives each cell's forces, stress, moments and levels. Our DFT code relaxes the atoms, and our own scripts do so for VASP, whose stress they correct for its cutoff. They also choose the cells and take differences."}, "notes": ["These calculations were built for searches that have targets. A number that is said to meet or count for no target, or not to be judged, is one that we don't rely on."], "caution": "Some of these results are doubtful; see the notes after them.", "values": {"gap's_slope_with_the_logarithm_of_the_volume_in_eV": null, "gap's_slope_with_pressure_in_meV_per_GPa": null, "least_direct_gap's_slope_with_the_logarithm_of_the_volume_in_eV": null, "growth_of_the_moments_for_1%_more_volume_in_%": 0.14, "bulk_modulus_under_hydrostatic_pressure_in_GPa": 169}, "structure": {"cell": {"a": 5.645, "b": 7.653, "c": 5.323}, "sites": [["Gd", "4c", 0.0678, 0.25, 0.4819], ["Fe", "4a", 0, 0, 0], ["O", "4c", 0.466, 0.25, 0.6053], ["O", "8d", 0.1966, 0.5541, 0.6946]], "relaxed_in": "revPBE+D3", "starting_structure": "a measured one from the Crystallography Open Database"}, "notes_on_the_results": {"notes": ["Our DFT code calculated the response to pressure, in revPBE+D3.", "Under pressure: with 2% less and more volume (steps of 0.02 in ln V), and the shape and atoms relaxed, in the same magnetic order, the pressure changes by +3.52 and −3.24 GPa, which is a bulk modulus of 169 GPa. Each 1% of volume changes a by 0.28%, b by 0.37% and c by 0.35%.", "The revPBE+D3 gap changes by −56 meV when squeezed and by +46 meV when stretched. Those make no single slope. The squeezed side alone gives a dE/d ln V of 2.81 eV and the stretched side 2.28, and neither counts for a target.", "The least direct gap changes by −56 meV when squeezed and by +46 meV when stretched. Those make no single slope. The squeezed side alone gives a dE/d ln V of 2.81 eV and the stretched side 2.28, and neither counts for a target.", "The integral of the spin density's size, which is 2.19 μB per atom, changes by −0.29% when squeezed and by +0.26% when stretched, so d ln m/d ln V is 0.14."]}, "run_times": {"this_calculation": ["Our DFT code, revPBE+D3 relaxation in a fixed cell, 8 runs (20 atoms, 180 k-points, spin-polarised): from 48 s (1 step) to 3.1 min (6 steps) on 16 vCPUs (AMD EPYC), summing to 14 min.", "Our DFT code, revPBE+D3 single point with band energies, 3 runs (20 atoms, 180 k-points, spin-polarised): from 44 s (bands at 76 k-points) to 61 s (bands at 80 k-points) on 16 vCPUs (AMD EPYC), summing to 2.8 min.", "Together these used 4.4 vCPU-hours."]}}